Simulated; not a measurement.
{"material": "amorphous SiO₂/largely crystalline HfO₂ with an oxide layer of Al, at 3.6×10¹⁴ cations/cm²", "family": "thinner and thicker dipole layers between amorphous silica and largely crystalline hafnia", "design": {"dopant": "Al", "codopant": null, "share": 50, "cations": 4}, "added_cations_1e14_per_cm2": {"Al": 3.63}, "method": "Learned potentials made this structure. NEP89 quenched the two films, and PET-MAD relaxed them, and then, with every mass set to 25 u, melted the middle of the stack at 5000 K, held it at 3200 K for 4.5 ps, cooled it to 1400 K in 9 ps and then to 100 K, and relaxed it. r²SCAN at 500 eV (PAW, Γ point, dipole correction) then relaxed it for up to 12 steps, towards 0.12 eV/Å. Atoms tagged 0 stayed where the potentials put them, and those tagged 2 moved as one body. The undoped stacks' and crystalline oxides' values were calculated beforehand in the DFT code, with the same PAW files. A threshold shift is the vacuum step of a blank, which is the same stack with a layer of HfO₂, less this stack's. The blank's layer has as many cations as this one. What HSE06 adds to the blank is taken from a blank with eight. No cell was tested for whether bonds still join the silica to the hafnia.", "check_against_measurements": "At this dose the method failed its check. With La, Al and Y, mean shifts from the blank were 0.165 V off, where predicting no shift gives 0.166, though the three came out in the measured order. From the stack with no layer, which wasn't the check's zero, they were 0.05 V off. The measured values were interpolated or scaled from other doses, and the other elements and quantities are unchecked at this one. Measured with Al alone, in other stacks: +40 mV for each 10¹⁴/cm² (Suarez-Segovia et al., IEEE Electron Device Letters), and +0.12 V for 0.56 nm of its oxide (Zheng et al., IEEE Transactions on Electron Devices, 2022).", "limits": "There is no silicon channel, gate metal or fixed charge, and the layer was put at the interface by hand. The potentials have no explicit long-range electrostatics. PET-MAD's energies favour large dipoles more than r²SCAN's do, so it probably exaggerates differences between layers. The slab's free faces can set its gap. The melt's height is fixed by an assumed volume for each oxide, which the added thickness mostly repeats.", "note": "This is one small glass. Its step scatters from glass to glass by 0.6 to 1.2 V, depending on the layer, so only the mean of many is a prediction. A state's shares are as the DFT code divides it among the atoms, and another division would give other shares.", "zero_of_the_shifts": "The blank only adds HfO₂ to HfO₂, which should shift nothing, yet its vacuum step lies 0.21 ± 0.05 V from that of the stack with no layer, for an unknown cause. So the zero of these shifts is unsure by about that much, and those from the blank were mostly more negative than the measured ones.", "threshold_shift_of_all_cells_V": {"mean": 0.254, "standard_error": 0.081, "cells": 128, "mean_from_the_stack_with_no_layer": 0.468}, "r2SCAN": {"vacuum_step_hafnia_less_silica_eV": -1.572, "slab_gap_eV": 4.54, "highest_filled_state_shares": {"O": 0.95, "Si": 0.0, "Hf": 0.04, "Al": 0.0}, "lowest_empty_state_shares": {"O": 0.39, "Si": 0.0, "Hf": 0.61, "Al": 0.0}, "threshold_shift_V": 0.383, "largest_force_left_eV_per_angstrom": 0.083, "dopants": {"Al": {"effective_coordination_number": 3.74, "oxygen_bond_angstrom": 1.776, "share_of_its_oxygens_on_Si": 0.36, "share_of_its_oxygens_on_Hf": 0.79}}, "Si_O_Si_bridges": 44, "oxygens_on_one_Si": 8, "O_O_bonds": 0}, "structure_from_the_learned_potentials": {"cell_angstrom": [10.5, 10.5, 28.0], "elements": "O O Si O O O O O O O Si O O O Si Si O O Si Si O O Si Si O O Si O Si Si O Si Si Si Si Si O Si Si O Si O Si O O O O O Si O O O O O O Si O O O O O O O Si O O Si O O O O O O Hf Hf Hf O O O Hf O O O O O Hf O O O Hf Hf Hf O O O Hf O O O O O Hf O O O O O O O Hf O O O O Hf O Hf O O Hf Hf O O O Hf O O O O O Hf O Hf Hf Hf Hf O Hf O O O Hf O Hf O O O Al O Al O Al Al O", "tags": "1010001011010010111101101000001110001111111110101111000010000010000101112211222121112211111212222121121221212212111112122111222222211112111222211111111111", "positions_angstrom": [[8.354, 8.873, 10.237], [10.096, 2.97, 6.341], [1.084, 9.659, 11.457], [10.276, 7.886, 8.464], [8.275, 9.634, 7.821], [0.673, 5.413, 7.582], [8.3, 4.788, 10.641], [6.567, 9.819, 5.676], [1.239, 6.439, 10.05], [9.183, 2.61, 11.648], [7.968, 6.648, 6.69], [4.977, 7.821, 12.255], [10.433, 0.871, 7.885], [6.603, 4.826, 8.682], [6.374, 6.982, 12.17], [10.237, 1.318, 6.331], [7.513, 1.779, 17.302], [8.646, 1.896, 14.286], [5.864, 0.172, 12.646], [1.713, 5.113, 10.851], [8.426, 7.992, 5.834], [3.647, 2.49, 11.462], [5.0, 3.038, 12.185], [3.906, 7.888, 8.24], [2.287, 5.332, 12.32], [9.047, 0.356, 5.706], [1.273, 0.52, 8.716], [5.052, 3.951, 6.86], [8.095, 9.594, 6.208], [8.754, 8.41, 8.772], [5.831, 3.897, 11.095], [4.062, 8.797, 11.295], [3.138, 2.74, 9.936], [2.573, 0.771, 6.176], [4.541, 2.48, 7.311], [5.128, 10.182, 6.341], [0.951, 9.924, 9.864], [9.515, 2.876, 13.281], [8.477, 9.048, 11.83], [6.488, 5.733, 13.173], [6.748, 4.949, 10.267], [4.841, 10.222, 11.435], [1.238, 1.011, 13.763], [2.744, 4.309, 9.871], [2.649, 0.827, 14.522], [2.347, 10.496, 7.612], [5.176, 10.079, 13.986], [4.578, 6.407, 8.091], [9.493, 3.73, 10.434], [0.407, 4.203, 10.981], [6.348, 6.458, 10.655], [9.352, 4.454, 13.678], [7.896, 7.128, 8.259], [5.435, 1.147, 7.023], [3.135, 2.264, 6.515], [9.962, 4.317, 7.303], [7.814, 7.719, 12.521], [4.354, 2.448, 8.918], [2.32, 7.533, 8.001], [6.473, 6.124, 6.333], [8.878, 5.3, 6.58], [1.109, 0.936, 5.496], [4.11, 8.405, 9.744], [0.96, 6.769, 8.476], [9.624, 3.639, 8.75], [4.681, 8.892, 7.226], [5.628, 5.337, 7.483], [1.877, 1.815, 9.499], [3.78, 10.468, 5.417], [2.468, 8.791, 11.742], [0.586, 2.487, 13.657], [10.119, 9.117, 12.037], [5.762, 5.71, 20.572], [7.017, 2.208, 22.154], [8.423, 3.626, 17.084], [5.822, 2.319, 18.321], [8.485, 5.712, 20.759], [5.763, 2.208, 20.572], [5.725, 0.459, 22.529], [3.167, 7.2, 16.173], [5.723, 7.464, 22.528], [2.26, 1.835, 17.536], [1.639, 4.2, 18.334], [9.971, 2.257, 16.756], [0.47, 3.96, 22.52], [9.601, 7.46, 21.047], [2.489, 4.243, 15.374], [10.078, 7.45, 14.649], [6.934, 6.922, 15.358], [4.606, 9.114, 18.362], [8.945, 0.652, 15.827], [7.019, 9.206, 22.154], [6.957, 4.234, 18.33], [3.237, 2.211, 20.768], [5.765, 9.205, 20.57], [9.6, 3.96, 21.046], [0.471, 0.459, 22.521], [7.317, 4.35, 15.538], [8.487, 9.209, 20.76], [9.491, 5.415, 16.636], [1.365, 0.538, 12.218], [4.349, 7.463, 21.058], [7.573, 9.772, 15.854], [8.166, 7.458, 22.577], [2.912, 3.96, 22.58], [4.645, 5.691, 16.751], [5.724, 3.962, 22.529], [1.539, 6.733, 17.099], [8.164, 3.96, 22.572], [1.762, 9.209, 22.154], [9.655, 3.918, 18.847], [0.47, 7.46, 22.521], [10.31, 9.492, 16.655], [10.294, 0.434, 18.921], [5.697, 5.851, 18.473], [4.479, 4.004, 18.89], [0.607, 2.285, 18.43], [0.513, 5.704, 20.564], [4.204, 7.24, 19.009], [1.763, 5.708, 22.152], [7.018, 5.71, 22.153], [4.659, 8.895, 16.23], [4.83, 0.536, 18.861], [6.323, 7.842, 17.86], [9.6, 0.461, 21.048], [3.235, 9.212, 20.768], [2.911, 0.461, 22.583], [3.235, 5.712, 20.766], [0.51, 2.208, 20.566], [8.166, 0.459, 22.575], [4.351, 0.461, 21.059], [10.075, 7.499, 18.913], [8.788, 6.003, 14.785], [0.663, 9.16, 18.412], [5.665, 5.23, 14.889], [4.351, 3.962, 21.057], [3.808, 6.325, 14.484], [3.152, 3.541, 17.079], [5.884, 1.794, 12.69], [0.512, 9.205, 20.566], [8.483, 2.209, 20.76], [1.764, 2.21, 22.152], [2.909, 7.46, 22.581], [0.278, 5.684, 18.261], [2.63, 9.118, 17.954], [0.104, 0.007, 14.466], [2.302, 8.699, 15.044], [0.477, 8.857, 15.123], [7.435, 10.205, 12.349], [6.561, 8.424, 16.178], [4.888, 2.661, 16.661], [2.967, 4.867, 13.817], [3.671, 9.941, 14.853], [4.538, 3.941, 13.505]]}, "structure_after_r2SCAN": {"cell_angstrom": [10.5, 10.5, 28.0], "elements": "O O Si O O O O O O O Si O O O Si Si O O Si Si O O Si Si O O Si O Si Si O Si Si Si Si Si O Si Si O Si O Si O O O O O Si O O O O O O Si O O O O O O O Si O O Si O O O O O O Hf Hf Hf O O O Hf O O O O O Hf O O O Hf Hf Hf O O O Hf O O O O O Hf O O O O O O O Hf O O O O Hf O Hf O O Hf Hf O O O Hf O O O O O Hf O Hf Hf Hf Hf O Hf O O O Hf O Hf O O O Al O Al O Al Al O", "tags": "1010001011010010111101101000001110001111111110101111000010000010000101112211222121112211111212222121121221212212111112122111222222211112111222211111111111", "positions_angstrom": [[8.397, 8.867, 10.25], [10.096, 2.97, 6.341], [1.147, 9.749, 11.448], [10.276, 7.886, 8.464], [8.275, 9.634, 7.821], [0.673, 5.413, 7.582], [8.355, 4.917, 10.587], [6.567, 9.819, 5.676], [1.225, 6.478, 10.046], [9.147, 2.715, 11.605], [7.968, 6.648, 6.69], [5.069, 7.951, 12.243], [10.433, 0.871, 7.885], [6.603, 4.826, 8.682], [6.422, 7.051, 12.189], [10.237, 1.318, 6.331], [7.575, 2.147, 17.178], [8.672, 2.173, 14.226], [5.931, 0.291, 12.53], [1.73, 5.143, 10.79], [8.426, 7.992, 5.834], [3.661, 2.573, 11.44], [5.025, 3.138, 12.132], [3.906, 7.888, 8.24], [2.347, 5.434, 12.217], [9.047, 0.356, 5.706], [1.273, 0.52, 8.716], [5.052, 3.951, 6.86], [8.095, 9.594, 6.208], [8.754, 8.41, 8.772], [5.846, 4.027, 11.07], [4.136, 8.888, 11.264], [3.13, 2.765, 9.912], [2.573, 0.771, 6.176], [4.541, 2.48, 7.311], [5.128, 10.182, 6.341], [0.983, 9.914, 9.85], [9.538, 3.109, 13.192], [8.551, 9.107, 11.83], [6.55, 5.816, 13.204], [6.791, 5.049, 10.249], [4.941, 10.307, 11.305], [1.258, 1.248, 13.634], [2.731, 4.332, 9.792], [2.677, 1.103, 14.394], [2.347, 10.496, 7.612], [5.18, 10.267, 13.861], [4.578, 6.407, 8.091], [9.502, 3.802, 10.404], [0.433, 4.23, 10.95], [6.412, 6.559, 10.661], [9.396, 4.702, 13.506], [7.896, 7.128, 8.259], [5.435, 1.147, 7.023], [3.135, 2.264, 6.515], [9.962, 4.317, 7.303], [7.9, 7.768, 12.561], [4.354, 2.448, 8.918], [2.32, 7.533, 8.001], [6.473, 6.124, 6.333], [8.878, 5.3, 6.58], [1.109, 0.936, 5.496], [4.116, 8.41, 9.741], [0.96, 6.769, 8.476], [9.624, 3.639, 8.75], [4.681, 8.892, 7.226], [5.628, 5.337, 7.483], [1.876, 1.824, 9.491], [3.78, 10.468, 5.417], [2.558, 8.938, 11.763], [0.623, 2.725, 13.51], [10.185, 9.21, 12.037], [5.869, 6.131, 20.394], [7.124, 2.629, 21.975], [8.56, 3.994, 16.952], [5.908, 2.765, 18.126], [8.592, 6.133, 20.581], [5.87, 2.63, 20.393], [5.832, 0.88, 22.35], [3.251, 7.444, 15.902], [5.83, 7.886, 22.35], [2.42, 2.248, 17.429], [1.703, 4.625, 18.163], [10.063, 2.594, 16.62], [0.577, 4.382, 22.342], [9.708, 7.882, 20.868], [2.515, 4.598, 15.291], [10.041, 7.744, 14.529], [6.92, 7.13, 15.312], [4.633, 9.536, 18.166], [8.978, 0.945, 15.755], [7.126, 9.628, 21.975], [7.048, 4.66, 18.153], [3.344, 2.632, 20.59], [5.872, 9.626, 20.392], [9.706, 4.381, 20.867], [0.578, 0.881, 22.343], [7.486, 4.612, 15.375], [8.594, 9.63, 20.582], [9.559, 5.765, 16.457], [1.388, 0.682, 12.12], [4.456, 7.884, 20.88], [7.583, 10.079, 15.707], [8.273, 7.88, 22.398], [3.018, 4.382, 22.402], [4.67, 6.051, 16.664], [5.83, 4.384, 22.35], [1.619, 7.145, 16.927], [8.271, 4.382, 22.394], [1.869, 9.63, 21.975], [9.76, 4.304, 18.69], [0.576, 7.881, 22.343], [10.33, 9.812, 16.52], [10.369, 0.843, 18.743], [5.82, 6.312, 18.312], [4.563, 4.375, 18.738], [0.715, 2.686, 18.264], [0.62, 6.126, 20.386], [4.294, 7.665, 18.842], [1.87, 6.129, 21.974], [7.125, 6.132, 21.975], [4.662, 9.142, 16.07], [4.934, 0.978, 18.624], [6.42, 8.231, 17.726], [9.707, 0.882, 20.869], [3.342, 9.634, 20.59], [3.018, 0.882, 22.405], [3.342, 6.133, 20.588], [0.617, 2.629, 20.388], [8.273, 0.88, 22.397], [4.458, 0.882, 20.881], [10.14, 7.897, 18.745], [8.725, 6.293, 14.527], [0.728, 9.561, 18.256], [5.678, 5.217, 14.946], [4.458, 4.384, 20.878], [3.917, 6.5, 14.3], [3.229, 3.978, 16.993], [5.969, 1.909, 12.563], [0.619, 9.627, 20.388], [8.59, 2.631, 20.581], [1.871, 2.631, 21.974], [3.016, 7.882, 22.403], [0.327, 6.108, 18.036], [2.676, 9.623, 17.841], [0.12, 0.28, 14.352], [2.306, 8.968, 14.861], [0.473, 9.121, 14.996], [7.492, 10.265, 12.306], [6.606, 8.697, 16.011], [5.113, 3.398, 16.366], [3.052, 5.043, 13.699], [3.662, 10.195, 14.693], [4.567, 4.03, 13.453]]}, "run_times": ["melt and quench of 2 cells with the learned potential PET-MAD, 64 runs (154 atoms): 1,910 to 7,190 s each on 4 vCPUs (AMD EPYC, Intel Xeon).", "r²SCAN relaxation, 128 runs (154 atoms): 103 to 840 s each on 16 vCPUs (AMD EPYC, Intel Xeon).", "HSE06 single point, 4 runs (154 atoms): 361 to 595 s each on 16 vCPUs (AMD EPYC)."]}